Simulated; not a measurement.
{"formula": "MnMoN2", "space_group": "Pbcm", "property": "relaxed structure and formation energy", "method": {"name": "r²SCAN", "program": "dft", "known_error": "On compounds other than oxides and halides in our tests, it missed measured formation enthalpies by 0.06 eV per atom and volumes by 1.6% on average. Its competing phases and elements may have used any of our builds. Put on one zero, their energies agreed within 0.13 meV per atom in nine of ten, but about one magnetic run in fifty ended in another state."}, "notes": ["A learned potential took the relaxation's first steps, and DFT finished it. No distortion of lower symmetry was looked for, except any that an order of spins or orbitals brings, so the crystal may be unstable against one.", "The hull is built from a list of measured and predicted phases of these elements, in the same method. Most of those were relaxed by a learned potential and then loosely by DFT, which in a few left the potential's cell as it was.", "In our tests the cohesive energies of 22 transition metals missed by 0.4 eV per atom on average, and a compound carries its elements' errors in proportion.", "Its gap is called direct or indirect in the zone of the magnetic cell, which is twice as large as the crystal's primitive cell and folds its bands.", "r²SCAN can choose the wrong magnetic order, or give one to a crystal that really has none."], "caution": "Some of these results are doubtful; see the notes after them.", "structure": {"cell": {"a": 2.896, "b": 5.037, "c": 11.014}, "sites": [["Mn", "4c", 0.2117, 0.25, 0], ["Mo", "4d", 0.2504, 0.249, 0.25], ["N", "8e", 0.2527, 0.5839, 0.6319]], "relaxed_in": "r²SCAN", "before_relaxation": {"source": "a calculated one from the Materials Project", "space_group": "P6_3/mmc", "cell": {"a": 2.925, "c": 11.113}, "sites": [["Mn", "2a", 0, 0, 0], ["Mo", "2b", 0, 0, 0.25], ["N", "4f", "1/3", "2/3", 0.1334]]}}, "values": {"formation_energy_eV_per_atom": -0.635, "energy_above_hull_meV_per_atom": 11, "cohesive_energy_eV_per_atom": 5.24, "band_gap_eV": 0.61, "gap_is_direct": false, "least_direct_gap_eV": 0.66, "density_g_per_cm3": 7.39, "volume_Å3_per_atom": 10.04, "magnetic_order": "antiferromagnetic", "kind_of_order_is_decided_in_this_method": true, "net_moment_μB_per_formula_unit": 0.0, "dimensions_of_bonding": 3, "is_polar": false, "nearest_neighbours_Å": {"Mo–N": 2.11, "Mn–N": 2.15}, "neighbours": {"Mn": "6 N (2 at 2.15, 2 at 2.23 and 2 at 2.28 Å), 2 Mo at 2.76 Å and 6 Mn (2 at 2.80, 2 at 2.90 and 2 at 3.02 Å) [MnN₆ octahedron, angles 80 to 103°]", "Mo": "6 N (2 at 2.11, 2 at 2.12 and 2 at 2.13 Å), 2 Mn at 2.76 Å and 6 Mo (4 at 2.90 and 2 at 2.91 Å) [MoN₆ trigonal prism]", "N": "3 Mo (1 at 2.11, 1 at 2.12 and 1 at 2.13 Å) and 3 Mn (1 at 2.15, 1 at 2.23 and 1 at 2.28 Å)"}, "lowest_mixture_of_other_formulas": [{"formula": "Mo5N6", "space_group": "P6_3/mcm", "share_of_atoms": 0.55, "formation_energy_eV_per_atom": -0.595, "structure_is_by_analogy": true}, {"formula": "Mn3N2", "space_group": "I4/mmm", "share_of_atoms": 0.25, "formation_energy_eV_per_atom": -0.585, "structure_is_from": "the Materials Project"}, {"formula": "MnN", "space_group": "Fm-3m", "share_of_atoms": 0.2, "formation_energy_eV_per_atom": -0.587, "structure_is_from": "the Materials Project"}], "energy_above_that_mixture_meV_per_atom": -45}, "notes_on_the_results": {"notes": ["The crystal's relaxation began in space group P6_3/mmc with 8 atoms in the primitive cell, and didn't keep that symmetry.", "Through its 6 N, Mn shares faces with 2 Mo, edges with 6 Mn, and corners with 12 Mo. Through its 6 N, Mo shares faces with 2 Mn, edges with 6 Mo, and corners with 12 Mn.", "The formation energy is relative to antiferromagnetic δ-Mn (lower in r²SCAN than its usual form), bcc Mo and N₂ molecules.", "The crystal lies 11 meV per atom above another structure of this formula, one from our own calculations in space group P6_3/mmc. That structure has a formation energy of −0.646 eV per atom and 10.0 Å³ per atom, and is listed with 8 atoms in its primitive cell. On its own mesh of k-points, that structure's gap is 0.8 eV in r²SCAN (a full calculation may find another magnetic order, and a gap that differs by about 1 eV).", "A non-collinear magnetic order, of which none was calculated, is likely to be lower.", "Without a U, the gap in r²SCAN of a compound with moments on an open d shell can be several times too narrow."]}, "run_times": {"relaxation_and_ground_state": ["r²SCAN single point, 6 runs (spin-polarised): from 6 s (8 atoms, 192 k-points) to 31 s (16 atoms, 392 k-points, light settings) on 4 vCPUs (AMD EPYC), summing to 82 s.", "r²SCAN single point, 10 runs (spin-polarised): from 9 s (16 atoms, 252 k-points) to 29 s (32 atoms, 192 k-points) on 16 vCPUs (AMD EPYC), summing to 2.9 min.", "r²SCAN relaxation, 5 runs (spin-polarised): from 9 s (8 atoms, 676 k-points, 9 steps) to 26 s (32 atoms, 60 k-points, 7 steps) on 16 vCPUs (AMD EPYC), summing to 83 s.", "r²SCAN single point with band energies, 3 runs (32 atoms, 192 k-points, spin-polarised): from 27 s (bands at 17 k-points) to 48 s (bands at 102 k-points) on 16 vCPUs (AMD EPYC), summing to 1.8 min.", "Together these used 1.7 vCPU-hours."]}}